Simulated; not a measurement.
{"formula": "Ca2Rh4GaAs3", "space_group": "P-4m2", "property": "relaxed structure and formation energy", "method": {"name": "r²SCAN", "program": "dft", "known_error": "On compounds other than oxides and halides in our tests, it missed measured formation enthalpies by 0.06 eV per atom and volumes by 1.6% on average. Its competing phases and elements may have used any of our builds. Put on one zero, their energies agreed within 0.13 meV per atom in nine of ten, but about one magnetic run in fifty ended in another state."}, "notes": ["A learned potential took the relaxation's first steps, and DFT finished it. No distortion of lower symmetry was looked for, except any that an order of spins or orbitals brings, so the crystal may be unstable against one.", "The hull is built from a list of measured and predicted phases of these elements, in the same method. Most of those were relaxed by a learned potential and then loosely by DFT, which in a few left the potential's cell as it was.", "In our tests the cohesive energies of 22 transition metals missed by 0.4 eV per atom on average, and a compound carries its elements' errors in proportion.", "The states at the Fermi level are averaged over about 0.1 eV.", "A label such as Rh1 counts that element's sites, in the structure's order.", "Our list of phases has no other structure of this formula, so none was compared."], "structure": {"cell": {"a": 4.143, "c": 10.286}, "sites": [["Ca", "2g", 0, 0.5, 0.2529], ["Rh", "1a", 0, 0, 0], ["Rh", "1b", 0.5, 0.5, 0], ["Rh", "2g", 0, 0.5, 0.6324], ["Ga", "1c", 0.5, 0.5, 0.5], ["As", "1d", 0, 0, 0.5], ["As", "2g", 0, 0.5, 0.8651]], "relaxed_in": "r²SCAN", "before_relaxation": {"source": "a calculated one from the Alexandria database", "space_group": "P-4m2", "cell": {"a": 4.176, "c": 10.396}, "sites": [["Ca", "2g", 0, 0.5, 0.252], ["Rh", "1a", 0, 0, 0], ["Rh", "1b", 0.5, 0.5, 0], ["Rh", "2g", 0, 0.5, 0.6331], ["Ga", "1c", 0.5, 0.5, 0.5], ["As", "1d", 0, 0, 0.5], ["As", "2g", 0, 0.5, 0.8656]]}}, "values": {"formation_energy_eV_per_atom": -0.859, "energy_above_hull_meV_per_atom": 50, "cohesive_energy_eV_per_atom": 4.6, "band_gap_eV": 0.0, "states_at_fermi_level_per_eV_per_atom": 0.43, "unenhanced_sommerfeld_coefficient_mJ_per_K2_per_mol_of_atoms": 1.02, "density_g_per_cm3": 7.4, "volume_Å3_per_atom": 17.65, "magnetic_order": "none", "dimensions_of_bonding": 3, "is_polar": false, "nearest_neighbours_Å": {"Rh–As": 2.39, "Rh–Ga": 2.48, "Ca–Rh": 3.16}, "neighbours": {"Ca": "8 Rh (4 at 3.16 and 4 at 3.33 Å), 6 As (4 at 3.17 and 2 at 3.28 Å) and 2 Ga at 3.28 Å [CaAs₆ trigonal prism]", "Rh1 and Rh2": "4 As at 2.49 Å, 4 Rh at 2.93 Å and 4 Ca at 3.33 Å [RhAs₄ tetrahedron]", "Rh3": "3 As (1 at 2.39 and 2 at 2.48 Å), 2 Ga at 2.48 Å and 4 Ca at 3.16 Å", "Ga": "4 Rh at 2.48 Å, 4 As at 2.93 Å and 4 Ca at 3.28 Å", "As1": "4 Rh at 2.48 Å, 4 Ga at 2.93 Å and 4 Ca at 3.28 Å", "As2": "5 Rh (1 at 2.39 and 4 at 2.49 Å) and 4 Ca at 3.17 Å"}, "lowest_mixture_of_other_formulas": [{"formula": "Ca5Rh19As12", "space_group": "P-62m", "share_of_atoms": 0.576, "formation_energy_eV_per_atom": -0.804, "structure_is_by_analogy": true}, {"formula": "RhGa", "space_group": "Pm-3m", "share_of_atoms": 0.192, "formation_energy_eV_per_atom": -0.727, "structure_is_from": "the Materials Project"}, {"formula": "CaAs", "space_group": "P-62m", "share_of_atoms": 0.128, "formation_energy_eV_per_atom": -1.288, "structure_is_from": "the Materials Project"}, {"formula": "Ca14GaAs11", "space_group": "I4_1/acd", "share_of_atoms": 0.104, "formation_energy_eV_per_atom": -1.354, "structure_is_from": "the Materials Project"}], "energy_above_that_mixture_meV_per_atom": 50}, "notes_on_the_results": {"notes": ["Through its 6 As, Ca shares faces with 2 Ca, edges with 2 Ca, 9 Rh and 2 Ga, and corners with 8 Ca (Ca–As–Ca 127 to 135°), 10 Rh and 4 Ga. Through their 4 As, Rh1 and Rh2 each share edges with 4 Ca and 4 Rh, and corners with 8 Ca and 8 Rh (Rh–As–Rh 112 to 124°). Through its 3 As, Rh3 shares edges with 5 Ca and 2 Ga, and corners with 2 Ca, 10 Rh (Rh–As–Rh 108 to 124°) and 4 Ga. Through its 4 As, Ga shares edges with 4 Ca, 4 Rh and 4 Ga, and corners with 8 Ca, 8 Rh and 4 Ga (Ga–As–Ga 180°).", "The formation energy is relative to fcc Ca, fcc Rh, α-Ga and black As (not its usual form).", "No lower state came from starting with parallel or opposed spins."]}, "run_times": {"relaxation_and_ground_state": ["The learned potential PET-MAD, first guess at the structure, which DFT may not use (10 atoms): 15 s on 4 vCPUs (AMD EPYC).", "r²SCAN single point, 11 runs (10 atoms): from 10 s (196 k-points, light settings) to 33 s (196 k-points, spin-polarised, light settings) on 4 vCPUs, summing to 3.9 min.", "r²SCAN single point, 2 runs (20 atoms, spin-polarised, light settings): 15 s (98 k-points) and 21 s (108 k-points) on 16 vCPUs (AMD EPYC).", "r²SCAN relaxation (10 atoms, 256 k-points, 6 steps): 18 s on 16 vCPUs (AMD EPYC).", "r²SCAN single point with band energies (10 atoms, 256 k-points, bands at 126 k-points): 15 s on 16 vCPUs (AMD EPYC).", "Together these used 35 vCPU-minutes."]}}